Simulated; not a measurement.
{"formula": "C7H6N4Zn", "space_group": "C2/c", "property": "lattice thermal conductivity", "of": {"temperature_K": 600}, "method": {"name": "the phonons' Boltzmann equation with three-phonon, four-phonon and isotope scattering, and wave-like tunnelling between branches, on forces from r²SCAN+rVV10", "program": "The DFT code, phono3py 4.13 and FourPhonon 1.3, with our own scripts for the force constants", "known_error": "In our tests near 300 K, some in PBEsol, crystals that were too anharmonic for this method or had imaginary modes came out at 0.3 to 4 times the measured value."}, "notes": ["An element's sites are numbered in the order in which the structure lists them.", "Wavevectors q are in the reciprocal axes of the conventional cell. After ≡ comes the shortest equivalent one.", "The remaining notes are on the crystal's structure and ground state.", "The gap in r²SCAN+rVV10 is typically 20 to 30% too narrow, by our tests."], "caution": "Some of these results are doubtful; see the notes after them.", "values": {"conductivity_W_per_m_K": null}, "structure": {"cell": {"a": 9.575, "b": 14.187, "c": 7.054, "beta": 118.6}, "sites": [["Zn", "4e", 0, 0.0217, 0.25], ["C", "4e", 0, 0.7179, 0.25], ["C", "8f", 0.1469, 0.3407, 0.8223], ["C", "8f", 0.2166, 0.4009, 0.9999], ["C", "8f", 0.2445, 0.3495, 0.7278], ["N", "8f", 0.1353, 0.0904, 0.1579], ["N", "8f", 0.1538, 0.0582, 0.9901], ["H", "8f", 0.0128, 0.2358, 0.8813], ["H", "8f", 0.1804, 0.4171, 0.12], ["H", "8f", 0.2337, 0.317, 0.5827]], "relaxed_in": "r²SCAN+rVV10", "starting_structure": "a measured one from the Crystallography Open Database"}, "ground_state": {"method": "r²SCAN+rVV10", "program": "dft", "energy_above_hull_meV_per_atom": 208, "magnetic_order": "none"}, "notes_on_the_results": {"notes": ["The conductivity isn't settled, since the calculation gives its phonons a mean width of 31.9% of their frequencies, counting none as over 100%, which is too wide for the method, whose limit is 8%. That width may be the method's error, since the crystal has stiff bonds, with phonons up to 3212 cm⁻¹, and where such bonds swing, as in a molecular ion, this method can overstate four-phonon scattering. Without four-phonon scattering, whose calculated rates are unsure once they are so high, the mean width would be 2.3%. The fitted force constants give no imaginary phonon.", "Much of the heat would pass by tunnelling between modes, which this method overestimates in a crystal of weakly bound layers, chains or molecules. The solution itself came to 2.29 W/(m K), as a mean over directions. That and the figures below may be far off, and count as no values. In our tests, crystals that were too anharmonic mostly came out at 0.4 to 0.9 times their measured conductivities, but CuI at 4 times. The force constants were fitted to the forces in 70 randomly displaced supercells, with Born charges found by perturbation theory with r²SCAN.", "By direction, the solution came to 2.43 W/(m K) along a, 1.46 along b and 3.86 along c, and its principal values are 1.46, 1.48 and 3.93. The lowest lies along b. The lowest isn't settled, since much of it is tunnelling between modes, which this method overestimates across weakly bound layers or chains.", "The heat capacity is 2.26 MJ/(m³ K). In displacements as large as classical thermal motion's, the cubic forces are 15% of the harmonic ones. The strongest bonds set that figure, which says little of a loosely held atom. Over all the modes, most of which carry little heat, the phonons' widths are on average 31.9% of their frequencies, and would be 2.3% without four-phonon scattering. Four-phonon collisions make 55% of the scattering of those that carry the heat.", "Half of the heat is carried by phonons below 61 cm⁻¹, and nine tenths below 290, in a spectrum that reaches 3212 and whose widest gap runs from 1583 to 3024. Half is carried by free paths of over 1.2 nm, in modes that hold 1.3% of the heat capacity. Half is carried by phonons that are faster than 2.1 km/s, and half by those that live longer than 0.57 ps. These medians follow whichever modes still carry the heat, so more scattering can raise them.", "By frequency, in steps of 50 cm⁻¹ from zero, the shares of the heat are 48, 7, 7, 12, 9, 9 and 4%, with 3% above 350. By branch, counted from the lowest at each wavevector, the first 6 carry 22, 10, 18, 4, 1 and 0%, and the other 102 together 46%.", "These are the 8 modes with the largest shares of the heat on this mesh of 150 wavevectors, each with its number of equivalent wavevectors, its frequency, speed and lifetime, and their joint share: branch 3 at q = (0, 1/3, 0), ×2, 28 cm⁻¹, 3.4 km/s, 3.7 ps, 5.2%; branch 1 at q = (1/5, 0, 0), ×2, 16 cm⁻¹, 2.5 km/s, 6.9 ps, 5.0%; branch 3 at q = (1/5, 1/3, −1/5), ×4, 50 cm⁻¹, 3.8 km/s, 1.2 ps, 4.3%; branch 1 at q = (1/5, 1/3, 0), ×4, 18 cm⁻¹, 1.8 km/s, 6.2 ps, 4.3%; branch 3 at q = (1/5, 0, −1/5), ×2, 46 cm⁻¹, 4.5 km/s, 1.1 ps, 3.2%; branch 3 at q = (1/5, 1/3, 0), ×4, 47 cm⁻¹, 3.2 km/s, 1.3 ps, 2.8%; branch 1 at q = (0, 1/3, 0), ×2, 11 cm⁻¹, 1.6 km/s, 8.8 ps, 2.6%; branch 2 at q = (1/5, 1/3, −1/5), ×4, 28 cm⁻¹, 2.7 km/s, 1.1 ps, 1.9%. The modes nearest Γ also stand for the longer waves that the mesh misses, so their shares, and those of the lowest frequencies, depend on the mesh. The four-phonon rates are sampled at random, so the lifetime and share of a mode that is scattered mostly that way can be far off.", "It would be 35% higher without four-phonon scattering, the same with one isotope of each element, and the same by relaxation times, which treat every collision as resisting the flow. Tunnelling between modes gives 92% of it, or 2.1 W/(m K), which is left out of the shares of the heat above. In grains of 100 nm, whose walls scatter every phonon, it is 2.28 W/(m K), or 100% as much. That includes 2.1 W/(m K) of tunnelling, which was calculated again with the walls' scattering added to the modes' widths. Of the heat in those grains, tunnelling aside, half is carried below 72 cm⁻¹ and nine tenths below 291, and the lowest three branches carry 48%. Tunnelling isn't calculated again for the mean values without four-phonon scattering and with one isotope of each element, but is held at 2.1 W/(m K).", "By the fitted force constants, the lowest optical mode at Γ is 46 cm⁻¹, with 64% of its kinetic energy on C (18% on C1 and 17% on C2), 13% on Zn, 13% on N and 10% on H; and the lowest mode of the waves that double the cell, at the zone-boundary point q = (1, 0, 0) ≡ (0, 1, 0), is 25 cm⁻¹, moving the atoms mostly along a, with 39% of its kinetic energy on C (11% on C3 and 11% on C4), 32% on Zn and 26% on N (13% on N1 and 13% on N2). Under 40 cm⁻¹ the fit can be off by tens of cm⁻¹, and can hide a weak instability. A mode can be low because its atoms are heavy, so these shares needn't show which atom is held most loosely.", "At 600 K its phonons are strongly damped. Heat then also shifts their frequencies, which is left out, and can change the value by a third or more. The widths and the four-phonon share may be too high, and the conductivity too low, since the crystal has stiff bonds, with phonons up to 3212 cm⁻¹, and where such bonds swing, as in a molecular ion, this method can overstate four-phonon scattering. Hydrogen's zero-point motion is large, and its effect on the force constants is left out. In our test, r²SCAN gave LiH 1.5 times its measured conductivity, and NaH 3 times a pressed pellet's.", "In its harmonic spectrum, by frozen waves, a mode at Γ or on the zone's boundary is too soft, beside the calculation's noise, to be sure of its frequency or that it's real."]}, "run_times": {"this_property": ["Drawing of randomly displaced supercells: 5 s on 4 vCPUs (Intel Xeon).", "r²SCAN+rVV10 single point, 74 runs: from 7 s (108 atoms, 2 k-points) to 46 s (180 atoms, 4 k-points) on 16 vCPUs (Intel Xeon), summing to 25 min.", "r²SCAN DFPT permittivity and Born charges with their ground state (36 atoms, 24 k-points, further k-points of its own for the field's response): 27 s on 16 vCPUs (Intel Xeon).", "phono3py and FourPhonon, phonon Boltzmann transport with three-phonon scattering and randomly sampled four-phonon processes, after a fit of force constants to given forces (36 atoms, 150 three-phonon q-points): 11 min on 16 vCPUs (AMD EPYC).", "Together these used 9.7 vCPU-hours."]}}